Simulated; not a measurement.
{"formula": "H3BO3", "space_group": "P-1", "property": "refractive index and optical absorption", "method": {"name": "r²SCAN+rVV10 by independent particles, moved to HSE06's gap, without excitons, local fields, phonons or spin–orbit coupling", "program": "dft", "known_error": "In our tests on three crystals of molecules or rare-gas atoms the refractive index was 6 to 9% too high, partly because their relaxed cells are denser than the measured ones."}, "notes": ["Local fields, which are strong in a molecule or a molecular ion, would lower the index most along its bonds, and can halve the birefringence.", "The onsets rest on HSE06's gap, which is too narrow in such crystals, and leave out excitons, which lower a real edge and so take back much of that error, or reverse it. In our two tests, that gap lay 0.3 and 0.4 eV above the measured edge of absorption.", "The remaining notes are on the crystal's structure and ground state.", "In a crystal of molecules, the gap in r²SCAN+rVV10 was typically 35 to 45% narrower than by G₀W₀ in our tests."], "values": {"refractive_index_at_long_wavelengths": 1.47, "electronic_permittivity": 2.15, "refractive_index_at_589_nm": 1.47, "refractive_index_at_589_nm_by_polarisation": {"perpendicular to the bc plane": 1.39, "at 26° from c": 1.51, "at 56° from b": 1.52}, "birefringence_at_long_wavelengths": 0.127, "birefringence_at_589_nm": 0.129, "abbe_number": 93, "onset_of_direct_absorption_at_1_per_μm_eV": 9.16, "onset_above_band_gap_eV": 0.98, "onset_of_direct_absorption_at_10_per_μm_eV": 9.74, "direct_absorption_at_589_nm_per_μm": 0, "efficiency_of_an_ideal_solar_cell_0.5_μm_thick_by_direct_absorption_percent": 0.0}, "measured": ["Measured: refractive index 1.337 (at 589 nm, least principal value, triclinic).", "Measured: refractive index 1.462 (at 589 nm, greatest principal value, triclinic).", "Measured: refractive index 1.461 (sassolite, triclinic, single crystal, at 589 nm, middle principal value).", "Measured: size of the birefringence 0.119 (sassolite)."], "structure": {"cell": {"a": 6.037, "b": 6.93, "c": 6.956, "alpha": 119.68, "beta": 92.17, "gamma": 102.5}, "sites": [["H", "2i", 0.2345, 0.2669, 0.0206], ["H", "2i", 0.239, 0.0511, 0.4549], ["H", "2i", 0.2536, 0.693, 0.1641], ["H", "2i", 0.2544, 0.9111, 0.7308], ["H", "2i", 0.2573, 0.3457, 0.3848], ["H", "2i", 0.2596, 0.622, 0.8051], ["B", "2i", 0.2327, 0.3103, 0.7593], ["B", "2i", 0.2669, 0.6535, 0.4288], ["O", "2i", 0.2204, 0.1783, 0.8554], ["O", "2i", 0.2354, 0.2142, 0.5339], ["O", "2i", 0.2455, 0.5399, 0.8885], ["O", "2i", 0.2603, 0.7804, 0.3288], ["O", "2i", 0.2712, 0.7524, 0.655], ["O", "2i", 0.2658, 0.4269, 0.301]], "relaxed_in": "r²SCAN+rVV10", "starting_structure": "a calculated one from the Materials Project"}, "ground_state": {"method": "r²SCAN+rVV10", "program": "dft", "energy_above_hull_meV_per_atom": 0, "magnetic_order": "none"}, "notes_on_the_results": {"notes": ["Every transition is moved up by 1.34 eV, which makes the least direct gap 8.24 eV, as in HSE06. The band gap in HSE06 is 8.18 eV, and without phonons nothing is absorbed between the two.", "The transition across r²SCAN+rVV10's least direct gap, at Γ, is weak: its Kane energy 2|p|²/m is 0.02 eV, as a mean over polarisations. That is summed over the 2 transitions within about 0.03 eV of the lowest. The first transition at that point whose mean Kane energy is 1 eV or more lies 0.99 eV higher.", "Direct absorption that is under 1 per μm, but can still matter in a thick piece, begins at the least direct gap of 8.24 eV.", "Some polarisation reaches 1 per μm at 8.84 eV, and at 9.24 eV all of them do, a spread of 0.40 eV. The first polarisation lies nearly perpendicular to the bc plane and the last at 29° from b, 88° apart.", "Up to 15 eV, the mean ε₂, smoothed by 0.1 eV, has a peak of 4.3 at 11.3 eV."]}, "run_times": {"this_property": ["HSE06 single point with band energies (28 atoms, 3×3×3 k-mesh, bands at 9 k-points): 15 s on 16 vCPUs (AMD EPYC).", "r²SCAN+rVV10 single point with independent-particle optics (28 atoms, 64 k-points, 119 bands, k·p interpolation between the k-points): 22 s on 16 vCPUs (AMD EPYC).", "r²SCAN+rVV10 single point with independent-particle optics (28 atoms, 64 k-points, 1 k-point for the optics, 50 empty bands): 11 s on 16 vCPUs (AMD EPYC).", "Together these used 13 vCPU-minutes."]}}